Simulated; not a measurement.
{"formula": "AcCI", "space_group": "C2/m", "property": "relaxed structure and formation energy", "method": {"name": "r²SCAN+rVV10", "program": "our DFT code", "known_error": "On layered crystals in our tests, it missed measured formation enthalpies by 0.08 eV per atom and volumes by 1.9% on average."}, "notes": ["A learned potential took the relaxation's first steps, and DFT finished it. No distortion of lower symmetry was looked for, except any that an order of spins or orbitals brings, so the crystal may be unstable against one.", "The values with spin–orbit coupling rest on a further run, with no atom moved. All the others leave it out. In our tests on six compounds, our DFT code and VASP differed by 0.01 eV per atom on average in the coupling's effect on the formation energy.", "The hull is built from a list of measured and predicted phases of these elements, in the same method. Most of those were relaxed by a learned potential and then loosely by DFT, which in a few left the potential's cell as it was.", "The states at the Fermi level are averaged over about 0.1 eV.", "Our list of phases has no other structure of this formula, so none was compared.", "Actinium has no stable isotope, so this crystal is radioactive."], "structure": {"cell": {"a": 7.864, "b": 4.282, "c": 11.023, "beta": 93.46}, "sites": [["Ac", "4i", 0.1452, 0, 0.1424], ["C", "4i", 0.4281, 0, 0.0277], ["I", "4i", 0.1727, 0, 0.6546]], "relaxed_in": "r²SCAN+rVV10", "before_relaxation": {"source": "a guess, made by putting other elements into another crystal's structure, and relaxing or resizing it with learned potentials", "space_group": "C2/m", "cell": {"a": 7.932, "b": 4.306, "c": 11.504, "beta": 93.92}, "sites": [["Ac", "4i", 0.1479, 0, 0.1332], ["C", "4i", 0.4296, 0, 0.0272], ["I", "4i", 0.1716, 0, 0.6718]]}}, "values": {"formation_energy_eV_per_atom": -1.043, "energy_above_hull_meV_per_atom": 0, "cohesive_energy_eV_per_atom": 5.38, "band_gap_eV": 0.0, "states_at_fermi_level_per_eV_per_atom": 0.29, "unenhanced_sommerfeld_coefficient_mJ_per_K2_per_mol_of_atoms": 0.69, "density_g_per_cm3": 6.56, "volume_Å3_per_atom": 30.88, "magnetic_order": "none", "formation_energy_with_spin_orbit_eV_per_atom": -1.031, "band_gap_with_spin_orbit_eV": 0.0, "states_at_fermi_level_with_spin_orbit_per_eV_per_atom": 0.29, "dimensions_of_bonding": 2, "is_polar": false, "nearest_neighbours_Å": {"C–C": 1.32, "Ac–C": 2.62, "Ac–I": 3.36}, "neighbours": {"Ac": "5 C (1 at 2.62, 2 at 2.88 and 2 at 2.97 Å) and 3 I (2 at 3.36 and 1 at 3.45 Å)", "C": "1 C at 1.32 Å and 5 Ac (1 at 2.62, 2 at 2.88 and 2 at 2.97 Å)", "I": "3 Ac (2 at 3.36 and 1 at 3.45 Å)"}, "shortest_distances_of_other_pairs_Å": {"Ac–Ac": 3.77}, "lowest_mixture_of_other_formulas": [{"formula": "Ac2C2I", "space_group": "C2/c", "share_of_atoms": 0.457, "formation_energy_eV_per_atom": -0.797, "structure_is_from": "OQMD"}, {"formula": "Ac5C2I9", "space_group": "P-1", "share_of_atoms": 0.43, "formation_energy_eV_per_atom": -1.516, "structure_is_by_analogy": true}, {"formula": "AcC6", "space_group": "P6/mmm", "share_of_atoms": 0.113, "formation_energy_eV_per_atom": -0.135, "structure_is_from": "our own calculations"}], "energy_above_that_mixture_meV_per_atom": -12}, "notes_on_the_results": {"notes": ["Through its 5 C and 3 I, Ac shares faces with 3 Ac, and edges with 8 Ac.", "The strongest bonds, judged by their lengths, form layers, and the shortest contact between those is I–I at 4.23 Å.", "The formation energy is relative to fcc Ac, graphite and solid I₂.", "No lower state came from starting with parallel spins.", "Its electrons could fill whole bands, but these overlap the next by at least 0.74 eV."]}, "run_times": {"relaxation_and_ground_state": ["The learned potential PET-MAD, first guess at the structure, which DFT may not use (6 atoms): 21 s on 4 vCPUs (AMD EPYC).", "Our DFT code, r²SCAN+rVV10 single point, 2 runs (6 atoms): 28 s (192 k-points, light settings) and 63 s (48 k-points, spin-polarised) on 4 vCPUs (Intel Xeon).", "Our DFT code, r²SCAN+rVV10 single point, 2 runs (6 atoms, 192 k-points, spin-polarised, light settings): 19 to 34 s each on 16 vCPUs (Intel Xeon).", "Our DFT code, r²SCAN+rVV10 relaxation, 2 runs (6 atoms): 2.0 min (540 k-points, 8 steps) and 2.3 min (225 k-points, 13 steps) on 16 vCPUs (Intel Xeon).", "Our DFT code, r²SCAN+rVV10 single point with band energies, 2 runs (6 atoms, 243 k-points): 31 s (bands at 338 k-points) and 46 s (bands at 1,086 k-points) on 16 vCPUs (Intel Xeon).", "Our DFT code, r²SCAN+rVV10 single point with band energies, 2 runs (6 atoms, 243 k-points): 42 s (bands at 15 k-points) and 48 s (bands at 23 k-points) on 4 vCPUs (Intel Xeon).", "Our DFT code, r²SCAN+rVV10 single point with density of states (6 atoms, 144 k-points, 1,152-point k-mesh for the density of states): 24 s on 16 vCPUs (Intel Xeon).", "Our DFT code, r²SCAN+rVV10+SOC single point with density of states (6 atoms, 144 k-points, 1,152-point k-mesh for the density of states): 4.0 min on 16 vCPUs (Intel Xeon).", "Together these used 3.1 vCPU-hours."]}}